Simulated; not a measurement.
{"formula": "CdMn2SnO6", "space_group": "R3", "property": "magnetocrystalline anisotropy and orbital moments", "method": {"name": "r²SCAN with spin–orbit coupling, in the projected form, by second variation, without the spins' canting", "program": "dft", "known_error": "On insulators with first-row d³ or high-spin d⁵ ions in our tests, it missed the measured anisotropy by up to 0.35 meV per magnetic atom. On eight of those in the DFT code, second variation missed by up to 0.13 meV, which was half of that crystal's measured value, and gave the wrong sign for one with a tiny anisotropy. r²SCAN has no unique form for spins that can tilt. On 60 random magnets with small cells, in the DFT code but with older PAW data and coarser k-meshes, the spin–orbit part in its multicollinear form, which we trust less, differed from the projected form's by a median of 21%, and had the other sign for 6."}, "notes": ["The anisotropy is for 0 K, and includes the dipolar energy. We haven't tested the orbital moments against measurements.", "An element's sites are numbered as they come in the structure.", "The remaining notes are on the crystal's structure and ground state.", "In our tests on oxides, the gap in r²SCAN with a U missed measured ones by 0.5 eV on average, and was about as often too wide as too narrow.", "r²SCAN+U can choose the wrong magnetic order, or give one to a crystal that really has none."], "caution": "Some of these results are doubtful; see the notes after them.", "structure": {"cell": {"a": 5.258, "c": 14.441}, "sites": [["Cd", "3a", 0, 0, 0], ["Mn", "3a", 0, 0, 0.2138], ["Mn", "3a", 0, 0, 0.7282], ["Sn", "3a", 0, 0, 0.5215], ["O", "9b", 0.0371, 0.366, 0.7972], ["O", "9b", 0.0666, 0.7292, 0.284]], "relaxed_in": "r²SCAN+U (U = 1.7 eV on Mn)", "starting_structure": "a calculated one from the Alexandria database"}, "values": {"anisotropy_constant_MJ_per_m3": 0.052, "anisotropy_energy_meV_per_magnetic_atom": 0.019, "easy_axis": "c", "direction_is_clear_of_the_known_error": false, "spin_magnetisation_T": 0.81, "orbital_moments_μB": {"spins along c": {"Mn1": -0.015, "Mn2": -0.002}, "spins along a": {"Mn1": -0.014, "Mn2": -0.002}}}, "ground_state": {"method": "r²SCAN+U", "program": "dft", "energy_above_hull_meV_per_atom": 50, "magnetic_order": "ferromagnetic"}, "notes_on_the_results": {"notes": ["Spin–orbit coupling is added to the collinear state by second variation. In r²SCAN the spin moments within atomic spheres are Mn1 2.83, Mn2 4.02 μB. This calculation leaves out the U, so its moments and gap differ from the ground state's. Without spin–orbit coupling, and on a rough k-mesh, the gap is about 0.8 eV.", "The easy axis comes out as c. Spins at right angles to it, along a, cost 0.0189 meV per magnetic atom more, so K = 0.052 MJ/m³, to within about 0.023 from the k-points and their smearing. K is less than semilocal functionals usually miss by in an insulator, so which direction is easier isn't settled.", "In meV per magnetic atom, the energy along a less that along c is made of +0.0169 from spin–orbit coupling in second variation and +0.0019 from the dipolar fields between the atoms (without a sample's shape). Half the change in each element's spin–orbit energy is Cd +0.0001, Mn +0.0179, Sn −0.0013, O +0.0002. That splits what two elements cause together equally between them, and would add up to the first part if second order were exact.", "Orbital moments are means over a site's atoms, projected on orthogonalised (Löwdin) atomic orbitals, in second variation, and positive where parallel to the atom's spin.", "The anisotropy field 2|K|/M would be 0.163 T and the hardness 0.32, but no field, magnetic hardness or energy product is given as a value, since K's sign isn't settled.", "The dipolar part is summed over the spin density of the run without spin–orbit coupling. It leaves out each atom's field on itself, taking an atom to be all the points that lie nearest to it. With touching spheres as the atoms, it would be +0.0027 meV per magnetic atom, in place of +0.0019.", "In its projected form, r²SCAN sees the spin density only along the direction that is being tested, so a tilt of the spins away from that direction has no exchange field. Symmetry lets the spins cant when they lie along some of these directions. The projected form leaves out the energy of that canting, which can exceed the whole anisotropy, and reverse its sign. Second variation in the multicollinear form, which includes canting but can also give an ion a false anisotropy, above all one of spin ½, would make the whole energy along a less that along c −0.0133 meV per magnetic atom, in place of +0.0189, and a the easiest direction.", "The finest k-mesh has 1,000 points, with a smearing of 0.05 eV. The directions are compared by their free energies at that smearing. The PAW data and the cutoff, of 594 eV, are the defaults of the DFT code."]}, "run_times": {"this_property": ["r²SCAN single point (10 atoms, 5×5×5 k-mesh, spin-polarised): 14 s on 4 vCPUs (Intel Xeon).", "NumPy and SciPy, dipolar sum over the spin density: 5 s on 4 vCPUs (Intel Xeon).", "r²SCAN single point with force-theorem magnetic anisotropy, continued from the converged state, 2 runs (10 atoms, 5×5×5 k-mesh, 10×10×10 k-mesh for the non-self-consistent bands, spin-polarised): 1.7 to 2.4 min each on 4 vCPUs (Intel Xeon).", "Together these used 18 vCPU-minutes."]}}